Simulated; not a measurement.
{"material": "amorphous SiO₂/largely crystalline HfO₂ with an oxide layer of 75% Y and 25% Rb", "family": "dipole layers between amorphous silica and largely crystalline hafnia", "design": {"dopant": "Y", "codopant": "Rb", "share": 25}, "added_cations_1e14_per_cm2": {"Rb": 1.81, "Y": 5.44}, "method": "Learned potentials made this structure. NEP89 quenched the two films, and PET-MAD relaxed them, and then, with every mass set to 25 u, melted the middle of the stack at 5000 K, held it at 3200 K for 4.5 ps, cooled it to 1400 K in 9 ps and then to 100 K, and relaxed it. r²SCAN at 500 eV (PAW, Γ point, dipole correction) then relaxed it for up to 12 steps, towards 0.12 eV/Å. Atoms tagged 0 stayed where the potentials put them, and those tagged 2 moved as one body. The undoped stacks' and crystalline oxides' values were calculated beforehand in the DFT code, with the same PAW files. A threshold shift is the vacuum step of a blank, which is the same stack with a layer of HfO₂, less this stack's.", "check_against_measurements": "This method missed its check: for six elements, differences between mean shifts were 0.32 V off, where 0.25 was allowed and predicting no change gives 0.44. That supports a large change's direction, and not its size. The other quantities are unchecked. No measured shift was compared for Rb. Measured with Y alone, in other stacks: −0.14 V for 0.1 nm of its oxide, and −0.22 V for 0.7 nm (Zheng et al., IEEE Transactions on Electron Devices, 2022).", "limits": "There is no silicon channel, gate metal or fixed charge, and the layer was put at the interface by hand. The potentials have no explicit long-range electrostatics. PET-MAD's energies favour large dipoles more than r²SCAN's do, so it probably exaggerates differences between layers. The slab's free faces can set its gap. The melt's height is fixed by an assumed volume for each oxide, which the added thickness mostly repeats.", "note": "This is one small glass. Its step scatters from glass to glass by 0.6 to 1.2 V, depending on the layer, so only the mean of many is a prediction. A state's shares are as the DFT code divides it among the atoms, and another division would give other shares.", "zero_of_the_shifts": "The blank only adds HfO₂ to HfO₂, which should shift nothing, yet its vacuum step lies 0.26 ± 0.05 V from that of the stack with no layer, for an unknown cause. So the zero of these shifts is unsure by about that much, and those from the blank were mostly more negative than the measured ones.", "threshold_shift_of_all_cells_V": {"mean": -1.014, "standard_error": 0.09, "cells": 125, "mean_from_the_stack_with_no_layer": -0.749}, "r2SCAN": {"vacuum_step_hafnia_less_silica_eV": -1.429, "slab_gap_eV": 4.306, "highest_filled_state_shares": {"Si": 0.01, "O": 0.93, "Hf": 0.01, "Y": 0.04, "Rb": 0.0}, "lowest_empty_state_shares": {"Si": 0.0, "O": 0.4, "Hf": 0.59, "Y": 0.01, "Rb": 0.0}, "threshold_shift_V": -0.172, "largest_force_left_eV_per_angstrom": 0.102, "dopants": {"Rb": {"effective_coordination_number": 5.95, "oxygen_bond_angstrom": 2.954, "share_of_its_oxygens_on_Si": 0.67, "share_of_its_oxygens_on_Hf": 0.5}, "Y": {"effective_coordination_number": 5.36, "oxygen_bond_angstrom": 2.267, "share_of_its_oxygens_on_Si": 0.33, "share_of_its_oxygens_on_Hf": 0.74}}, "Si_O_Si_bridges": 42, "oxygens_on_one_Si": 12, "O_O_bonds": 0}, "structure_from_the_learned_potentials": {"cell_angstrom": [10.5, 10.5, 29.0], "elements": "Si Si Si Si O Si O O O O O O O O Si O Si O O O O Si Si O Si O Si Si O Si O Si O O Si O O Si Si O Si O O O Si O Si O O O O O O O O Si O O O Si O O O O O O Si O O O Si O O O O Hf Hf Hf O O Hf O Hf O Hf O O Hf O O Hf Hf O O Hf Hf O O Hf Hf O O O O Hf O O Hf O Hf O O Hf O O O O O O O Hf O O O O Hf Hf O O O O O Hf Hf O O O O O O O O Hf Hf O Y O O O O O Y Rb O Y Y O Y Y O O Rb", "tags": "101101010100101010011001100100000010100100011100110111110010110101011110122222222111122111122121111111221112212121212212111211212211122212122222111111111111111111", "positions_angstrom": [[5.576, 1.047, 11.097], [0.029, 0.477, 6.199], [3.952, 0.243, 13.714], [1.436, 0.962, 9.847], [0.359, 4.674, 5.559], [10.149, 3.532, 10.63], [9.82, 3.483, 7.581], [9.623, 0.7, 12.224], [0.684, 6.24, 7.769], [7.088, 0.61, 11.591], [0.181, 1.954, 5.547], [3.672, 9.9, 7.851], [10.287, 7.389, 10.07], [10.15, 7.222, 5.57], [4.715, 3.814, 9.552], [7.643, 7.976, 5.648], [10.327, 6.072, 9.13], [6.54, 6.491, 7.446], [8.519, 3.264, 5.279], [5.096, 10.469, 10.003], [1.091, 8.447, 12.097], [5.299, 6.483, 8.458], [2.772, 0.63, 7.249], [2.014, 4.543, 12.688], [8.554, 10.36, 11.405], [7.267, 3.893, 7.501], [9.726, 9.904, 8.719], [3.36, 5.129, 11.98], [4.418, 3.445, 7.95], [9.18, 8.419, 6.075], [9.658, 9.838, 5.399], [4.358, 3.107, 6.38], [4.987, 6.878, 5.368], [2.139, 1.494, 8.477], [9.726, 2.743, 15.628], [1.559, 10.446, 6.407], [3.418, 9.308, 13.028], [0.732, 6.16, 6.139], [6.57, 6.749, 5.858], [5.171, 7.975, 9.093], [3.713, 6.039, 6.03], [9.44, 8.628, 7.694], [3.912, 6.239, 7.634], [5.47, 2.552, 10.358], [4.232, 9.293, 9.295], [3.17, 6.781, 11.908], [8.556, 4.02, 8.456], [9.779, 0.637, 7.643], [4.792, 1.054, 12.533], [9.871, 6.453, 12.541], [2.232, 6.563, 5.637], [0.414, 2.174, 10.253], [5.581, 5.228, 9.477], [8.88, 8.789, 11.913], [8.642, 3.359, 9.945], [10.16, 7.775, 11.655], [7.074, 5.351, 5.208], [8.817, 5.601, 8.779], [10.111, 3.585, 12.238], [9.993, 3.36, 5.97], [0.411, 4.83, 10.018], [2.272, 0.829, 11.19], [3.708, 4.437, 5.682], [0.647, 10.057, 9.496], [3.584, 1.677, 6.291], [0.373, 1.857, 14.862], [7.146, 3.866, 5.876], [3.493, 4.315, 10.527], [3.086, 8.837, 10.344], [8.565, 10.169, 9.781], [2.716, 8.362, 11.858], [5.812, 2.971, 5.646], [0.713, 2.673, 20.014], [0.653, 6.615, 23.74], [7.656, 6.615, 23.732], [4.156, 10.496, 22.262], [5.905, 2.661, 23.362], [7.656, 10.498, 22.263], [5.905, 4.131, 21.97], [9.408, 6.66, 21.777], [9.405, 2.66, 23.369], [1.952, 0.64, 17.689], [2.387, 1.512, 19.593], [4.148, 2.677, 19.918], [0.616, 9.484, 18.299], [5.907, 6.659, 21.777], [9.406, 4.132, 21.978], [0.377, 5.15, 13.687], [2.195, 4.399, 15.482], [4.228, 5.45, 20.103], [7.771, 9.457, 18.235], [7.656, 5.246, 22.259], [7.652, 3.808, 23.79], [2.021, 8.225, 17.407], [0.656, 5.248, 22.265], [0.505, 4.17, 18.658], [4.587, 7.95, 18.892], [7.561, 8.063, 19.631], [2.083, 6.478, 16.302], [4.246, 4.045, 18.496], [4.633, 4.808, 12.923], [4.123, 2.882, 16.422], [2.402, 1.412, 21.78], [2.404, 9.384, 21.978], [9.499, 1.519, 19.699], [0.736, 0.178, 20.058], [0.535, 5.518, 20.167], [0.654, 10.498, 22.265], [5.907, 1.408, 21.779], [5.96, 6.67, 19.639], [2.402, 6.662, 21.781], [6.084, 2.839, 18.317], [4.156, 5.247, 22.261], [2.376, 3.097, 18.203], [4.157, 6.613, 23.735], [4.897, 10.48, 15.045], [9.404, 9.383, 21.973], [4.156, 3.806, 23.788], [4.051, 0.192, 20.086], [5.906, 9.38, 21.973], [5.704, 1.285, 19.641], [7.624, 0.462, 20.049], [7.702, 5.544, 20.032], [0.655, 1.366, 23.74], [9.614, 5.592, 17.968], [9.429, 6.866, 19.543], [2.405, 2.66, 23.365], [8.32, 2.097, 16.046], [7.654, 9.057, 23.79], [0.652, 9.058, 23.79], [0.625, 8.107, 19.77], [8.997, 3.201, 18.897], [2.116, 2.359, 16.177], [2.404, 7.911, 23.366], [4.156, 9.055, 23.789], [0.656, 3.808, 23.792], [9.475, 8.306, 17.873], [7.656, 1.366, 23.739], [0.737, 6.689, 14.9], [4.155, 1.364, 23.734], [2.406, 4.133, 21.976], [9.405, 1.411, 21.783], [5.906, 7.909, 23.362], [9.404, 7.91, 23.363], [0.223, 3.062, 16.911], [7.654, 4.393, 17.596], [9.433, 0.27, 18.105], [3.943, 6.82, 15.766], [2.753, 1.238, 14.26], [5.979, 0.191, 17.903], [6.853, 8.504, 16.771], [4.763, 8.786, 16.814], [8.963, 8.326, 14.88], [9.542, 4.166, 14.846], [6.089, 1.813, 16.206], [2.569, 7.097, 19.589], [5.733, 5.464, 18.001], [4.54, 4.752, 15.061], [0.954, 1.696, 12.698], [6.441, 3.971, 15.647], [2.297, 5.508, 18.083], [7.311, 3.704, 12.691]]}, "structure_after_r2SCAN": {"cell_angstrom": [10.5, 10.5, 29.0], "elements": "Si Si Si Si O Si O O O O O O O O Si O Si O O O O Si Si O Si O Si Si O Si O Si O O Si O O Si Si O Si O O O Si O Si O O O O O O O O Si O O O Si O O O O O O Si O O O Si O O O O Hf Hf Hf O O Hf O Hf O Hf O O Hf O O Hf Hf O O Hf Hf O O Hf Hf O O O O Hf O O Hf O Hf O O Hf O O O O O O O Hf O O O O Hf Hf O O O O O Hf Hf O O O O O O O O Hf Hf O Y O O O O O Y Rb O Y Y O Y Y O O Rb", "tags": "101101010100101010011001100100000010100100011100110111110010110101011110122222222111122111122121111111221112212121212212111211212211122212122222111111111111111111", "positions_angstrom": [[5.499, 1.036, 11.077], [0.029, 0.477, 6.199], [3.756, 0.201, 13.556], [1.426, 0.945, 9.819], [0.359, 4.674, 5.559], [10.129, 3.505, 10.589], [9.82, 3.483, 7.581], [9.52, 0.593, 12.138], [0.684, 6.24, 7.769], [6.983, 0.523, 11.565], [0.181, 1.954, 5.547], [3.672, 9.9, 7.851], [10.267, 7.397, 10.021], [10.15, 7.222, 5.57], [4.695, 3.813, 9.527], [7.643, 7.976, 5.648], [10.326, 6.063, 9.12], [6.54, 6.491, 7.446], [8.519, 3.264, 5.279], [5.0, 10.452, 10.008], [0.967, 8.414, 12.053], [5.299, 6.483, 8.458], [2.772, 0.63, 7.249], [1.927, 4.518, 12.546], [8.434, 10.261, 11.359], [7.267, 3.893, 7.501], [9.726, 9.904, 8.719], [3.242, 5.12, 11.826], [4.418, 3.445, 7.95], [9.18, 8.419, 6.075], [9.658, 9.838, 5.399], [4.358, 3.107, 6.38], [4.987, 6.878, 5.368], [2.139, 1.494, 8.477], [9.404, 2.654, 15.389], [1.559, 10.446, 6.407], [3.306, 9.257, 12.884], [0.732, 6.16, 6.139], [6.57, 6.749, 5.858], [5.159, 7.966, 9.112], [3.713, 6.039, 6.03], [9.44, 8.628, 7.694], [3.912, 6.239, 7.634], [5.429, 2.548, 10.35], [4.186, 9.265, 9.28], [3.032, 6.757, 11.747], [8.556, 4.02, 8.456], [9.779, 0.637, 7.643], [4.68, 1.069, 12.495], [9.766, 6.321, 12.39], [2.232, 6.563, 5.637], [0.382, 2.14, 10.212], [5.575, 5.223, 9.482], [8.738, 8.682, 11.855], [8.617, 3.34, 9.926], [10.052, 7.7, 11.613], [7.074, 5.351, 5.208], [8.817, 5.601, 8.779], [10.045, 3.506, 12.188], [9.993, 3.36, 5.97], [0.396, 4.802, 9.993], [2.259, 0.802, 11.154], [3.708, 4.437, 5.682], [0.636, 10.046, 9.489], [3.584, 1.677, 6.291], [0.09, 1.786, 14.656], [7.146, 3.866, 5.876], [3.407, 4.307, 10.393], [2.969, 8.804, 10.234], [8.518, 10.125, 9.737], [2.572, 8.323, 11.735], [5.812, 2.971, 5.646], [0.351, 2.574, 19.691], [0.279, 6.499, 23.393], [7.282, 6.498, 23.386], [3.782, 10.38, 21.916], [5.531, 2.544, 23.016], [7.281, 10.382, 21.917], [5.531, 4.015, 21.623], [9.033, 6.543, 21.43], [9.03, 2.544, 23.023], [1.621, 0.583, 17.354], [2.035, 1.429, 19.285], [3.797, 2.575, 19.614], [0.239, 9.391, 17.968], [5.532, 6.542, 21.43], [9.032, 4.015, 21.632], [0.279, 5.011, 13.617], [1.764, 4.391, 15.209], [3.871, 5.356, 19.775], [7.406, 9.353, 17.918], [7.282, 5.129, 21.913], [7.277, 3.692, 23.443], [1.732, 8.2, 17.144], [0.282, 5.131, 21.919], [0.157, 4.093, 18.362], [4.213, 7.878, 18.629], [7.204, 7.971, 19.329], [1.779, 6.458, 16.051], [3.904, 3.948, 18.192], [4.542, 4.85, 12.746], [3.78, 2.872, 16.146], [2.028, 1.295, 21.434], [2.03, 9.268, 21.632], [9.137, 1.423, 19.358], [0.378, 0.079, 19.706], [0.164, 5.444, 19.845], [0.279, 10.382, 21.919], [5.533, 1.292, 21.433], [5.587, 6.587, 19.294], [2.027, 6.546, 21.435], [5.734, 2.755, 18.022], [3.781, 5.13, 21.914], [2.036, 3.034, 17.928], [3.783, 6.496, 23.389], [4.648, 10.428, 14.902], [9.03, 9.266, 21.627], [3.782, 3.689, 23.442], [3.683, 0.091, 19.739], [5.532, 9.264, 21.626], [5.344, 1.182, 19.309], [7.265, 0.348, 19.713], [7.324, 5.436, 19.658], [0.28, 1.249, 23.394], [9.26, 5.506, 17.643], [9.057, 6.776, 19.211], [2.031, 2.544, 23.019], [7.991, 2.003, 15.757], [7.28, 8.94, 23.444], [0.278, 8.942, 23.444], [0.24, 8.022, 19.427], [8.627, 3.118, 18.624], [1.786, 2.231, 15.959], [2.03, 7.794, 23.02], [3.782, 8.939, 23.443], [0.281, 3.692, 23.446], [9.105, 8.207, 17.537], [7.281, 1.249, 23.393], [0.415, 6.689, 14.706], [3.78, 1.247, 23.388], [2.031, 4.016, 21.63], [9.03, 1.295, 21.436], [5.531, 7.792, 23.016], [9.03, 7.793, 23.016], [-0.121, 2.914, 16.694], [7.305, 4.313, 17.341], [9.072, 0.181, 17.762], [3.626, 6.801, 15.493], [2.519, 1.142, 14.107], [5.639, 0.107, 17.582], [6.44, 8.326, 16.548], [4.37, 8.754, 16.562], [8.318, 7.626, 14.665], [9.263, 4.112, 14.673], [5.778, 1.76, 15.898], [2.208, 7.03, 19.289], [5.343, 5.387, 17.651], [4.267, 4.738, 14.852], [0.806, 1.585, 12.586], [6.15, 3.925, 15.376], [1.931, 5.444, 17.793], [7.208, 3.968, 12.489]]}, "run_times": ["melt and quench of 2 cells with the learned potential PET-MAD, 64 runs (162 atoms): 2,376 to 4,956 s each on 4 vCPUs (AMD EPYC, Intel Xeon).", "r²SCAN relaxation, 126 runs (162 atoms): 130 to 880 s each on 16 vCPUs (AMD EPYC, Intel Xeon).", "HSE06 single point, 4 runs (162 atoms): 788 to 1,684 s each on 16 vCPUs (Intel Xeon)."]}